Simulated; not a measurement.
{"formula": "CaMn(PO4)2", "space_group": "C2/m", "property": "magnetic ordering temperature, exchange couplings and magnons", "method": {"name": "r²SCAN+U (U = 1.7 eV on Mn) fit to collinear orders' energies, with a classical Monte Carlo", "program": "The DFT code and UppASD 6.0.2", "known_error": "On oxides and fluorides with a U it was mostly too low, and came within a quarter of the measured ordering temperature for 7 of 9 in our first test but only 1 of 11 in a second, where it gave 0.1 to 2 times the measured one, and it was far too high for a ferromagnetic iodide."}, "notes": ["The couplings are from the energies of collinear orders, with the relaxed crystal held. 10 runs were made, in cells of up to 24 atoms. The k-meshes have 36 to 45 points.", "The Curie–Weiss temperature is much rougher than an ordering temperature, and can have the wrong sign where couplings compete.", "A coupling's neighbours are the number of such pairs that an atom of its first site has, on average.", "With the same couplings, quantum spins S would have mean-field and Curie–Weiss temperatures (S + 1)/S times as large as these classical ones.", "With a U the couplings and magnons may still be too strong. Classical spins order too low, which can hide that in the temperature.", "The remaining notes are on the crystal's structure and ground state.", "In our tests on oxides, the gap in r²SCAN with a U missed measured ones by 0.5 eV on average, and was about as often too wide as too narrow.", "r²SCAN+U can choose the wrong magnetic order, or give one to a crystal that really has none."], "caution": "Some of these results are doubtful; see the notes after them.", "structure": {"cell": {"a": 7.771, "b": 5.142, "c": 6.946, "beta": 92.45}, "sites": [["Ca", "2a", 0, 0, 0], ["Mn", "2c", 0, 0, 0.5], ["P", "4i", 0.3637, 0, 0.7163], ["O", "4i", 0.2356, 0, 0.5435], ["O", "4i", 0.2932, 0, 0.9141], ["O", "8j", 0.0201, 0.2528, 0.3003]], "relaxed_in": "r²SCAN+U (U = 1.7 eV on Mn)", "starting_structure": "a calculated one from the Open Quantum Materials Database"}, "values": {"neel_temperature_K": null, "mean_field_temperature_K": 17, "curie_weiss_temperature_K": -18, "model_keeps_the_order": true, "magnon_bandwidth_meV": 3.1, "fastest_magnon_speed_km_per_s": 2.3, "mean_spins_with_what_they_induce_μB": {"Mn": 3.0}, "chief_couplings": [{"pair": "Mn–Mn", "distance_Å": 4.66, "neighbours": 4, "spins": "half opposed", "J_meV": -0.08}, {"pair": "Mn–Mn", "distance_Å": 5.14, "neighbours": 2, "spins": "opposed", "J_meV": -2.17}, {"pair": "Mn–Mn", "distance_Å": 6.95, "neighbours": 2, "spins": "opposed", "J_meV": -0.06}, {"pair": "Mn–Mn", "distance_Å": 8.22, "neighbours": 4, "spins": "half opposed", "J_meV": 0.01}, {"pair": "Mn–Mn", "distance_Å": 8.64, "neighbours": 4, "spins": "parallel", "J_meV": 0.0}]}, "ground_state": {"method": "r²SCAN+U", "program": "dft", "energy_above_hull_meV_per_atom": 0, "magnetic_order": "antiferromagnetic"}, "notes_on_the_results": {"notes": ["They are fitted to E = −Σ J e·e over pairs of unit vectors, so a positive J favours parallel spins. There are 5 couplings, out to 8.6 Å, which take in those of longer bonds. The fit has no separate term for 2 bonds within that reach. They have as many terms as there are energies, so nothing tests the fit.", "All of one atom's couplings add up to: Mn +4.44 meV. In such a sum each counts as positive where it favours this order. In the model, parallel spins lie 4.6 meV per spin above this order, with the structure held.", "In the model this order is stable against every small turn, so no spiral, canting or other order lies lower.", "In a classical Monte Carlo (UppASD) it orders at 2.3 K, against 17 K in mean field. Many other orders have almost the same energy, and the order in which the simulated sample began may only be frozen in, so the Monte Carlo's figure is an upper bound.", "The magnons are from linear spin-wave theory without anisotropy. The long waves' speed in the slowest direction couldn't be settled."]}, "run_times": {"this_property": ["r²SCAN+U single point, 4 runs (24 atoms, spin-polarised): from 9 s to 19 s (both of those: 45 k-points) on 16 vCPUs, summing to 48 s.", "r²SCAN+U single point, 6 runs (24 atoms, 36 k-points, spin-polarised): 14 to 25 s each on 4 vCPUs (AMD EPYC), summing to 2.1 min.", "UppASD, classical Heisenberg Monte Carlo temperature scan with the model's ground state and spin waves (2 spins and 16 couplings per cell, supercells of some thousands of spins): 25 s on 16 vCPUs (Intel Xeon).", "Together these used 28 vCPU-minutes."]}}